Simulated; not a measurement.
{"step": "Ru(C2H4)* → Ru* + C2H4*", "face": "Ru(10-11)", "about": "Part of a network of reactions for the thermal atomic layer deposition of Ru on itself. The slab was cut from the crystal at rev-vdW-DF2's lattice (a = 2.711, c = 4.276 Å), and is 6.5 Å thick, with its lowest 50% of atoms held. In rev-vdW-DF2 its surface energy is 10% above that of the lowest face that was tried, (0001). In rev-vdW-DF2's tests of this slab with Cl, CO and an adatom, a finer k-mesh than the energies' moved an energy of adsorption by up to 0.02 eV (1.0%), a wider cell (where the site was the same) by 0.008 eV (0.4%), and more held layers by 0.09 eV (4.8%), where the percentages are of those energies' mean size.", "method": "Plane-wave PAW DFT in our DFT code. rev-vdW-DF2 made the structures and vibrations, from starts that learned potentials proposed, and r²SCAN+rVV10, optB88-vdW and RPBE are single points on those structures. optB88-vdW is close kin to rev-vdW-DF2, so their agreement shows little, and RPBE has no dispersion, so it binds large fragments too weakly. A star marks what is adsorbed. Each fragment is alone in its cell on a clean face, where a film that grows is crowded and rough. Energies are electronic, with no zero-point energy unless they say so. The slab is Ru56, with its lowest 28 atoms held, in a cell of 0.93 nm² by 22.5 Å, with a dipole correction. Its k-mesh is 2×2 shifted for structures and 3×3 for energies, which are extrapolated from a Gaussian smearing of 0.2 eV. Each energy had a search for lower electronic states. rev-vdW-DF2's also tested for a magnet, and the other methods have spin only where it found one. Wavenumbers are with the slab held still, so by the reduced mass the stretch of a bond to one of its atoms is too low, by up to about half where that atom is much the lighter. Reactants and products are each at their lowest found, and apart, from runs that aren't among those timed here. Atoms count as bonded within 1.22 times the sum of their covalent radii plus 0.1 Å, and hollows of different stacking aren't told apart.", "search": "The learned potential PET-MAD began 32 scans, and refined the lowest, which it also tried at 24 other places. Another learned potential climbed from 32 copies of the lowest tops. DFT tried 2 of the lowest paths, and a lower one may exist. Moves between sites and conformers are taken to be faster than the step. One calculator jumped between all these structures, which is the likely cause of any warning on its trajectory's energy.", "known_errors": ["Against 15 barriers of small molecules on Ru, Rh, Ir and NiAl, derived from measurements (three are those of functionals that match molecular beams, one of them RPBE), the mean absolute error was 0.41 eV (46% of the mean size) in rev-vdW-DF2, 0.50 (55%) in r²SCAN+rVV10, 0.35 (39%) in optB88-vdW and 0.16 (18%) in RPBE. On average rev-vdW-DF2 put the 7 from the gas 0.56 eV (77%) too low, the 5 splittings on the surface 0.29 eV (31%) too low and the 3 recombinations 0.28 eV (22%) too high. In rev-vdW-DF2, 29 differences between them of over 0.2 eV (0.87 on average) were 58% off, and 86% had the right sign. So rev-vdW-DF2 missed our pass mark (0.2 eV and 25%, with differences under 50% off and 85% right in sign). RPBE met it. Trends between faces are barely tested. No measured case had a halogen, a precursor or a large ligand, or was on Mo or a silicide.", "In all 26 whole reactions that were checked against tabulated enthalpies (of metal halides, carbonyls and RuO₄), all four methods put the way from the gaseous precursor to the film too far uphill, by a mean 1.6 to 1.9 eV a molecule (47% to 57% of the mean size). Their spread doesn't show this error, and how it's shared among the steps is unknown.", "A random 162 steps were searched again on PET-MAD alone, about three times as hard and from another seed. In rev-vdW-DF2 its top was over 0.1 eV lower (about 14% of a typical barrier) in 24, and that much higher in 11. Only 10 of the lower ones were converged saddles that lead to the products, and those were at most 0.5 eV lower.", "As a test of the program alone, VASP made r²SCAN+rVV10 single points on the same structures for 1099 steps of smaller fragments without spin. Its barriers differed from our DFT code's by a mean 0.004 eV (0.6% of their mean size), and by at most 0.03."], "outcome": "The top is a saddle that was converged on DFT's forces, with a negative curvature along its mode. DFT relaxations from its two sides gave the structures before and after it. Those could stop at 0.05 eV/Å, so either may be a shelf and no true minimum. It's the highest point of a path of several stages, not all of which DFT followed.", "top_above_the_reactants_eV": {"rev-vdW-DF2": 0.36, "r²SCAN+rVV10": 0.33, "optB88-vdW": 0.44, "RPBE": 0.7, "range": "0.37 eV, 81% of their mean size (0.11 eV without RPBE)"}, "reaction_energy_eV": {"rev-vdW-DF2": -0.1, "r²SCAN+rVV10": -0.11, "optB88-vdW": -0.01, "RPBE": 0.25, "range": "0.36 eV, 306% of their mean size (0.10 eV without RPBE)", "signs": "differ, but only by RPBE's"}, "rates": {"about": "By transition-state theory, at kT/h over the highest in free energy of the top and the two sides, with no tunnelling, diffusion or count of equivalent paths. Where two fragments meet, a constant is per site, and is to be multiplied by both coverages. The adsorbate's atoms vibrate harmonically on a rigid slab, with imaginary modes and those under 50 cm⁻¹ raised to that, which understates the entropy of what is loosely bound.", "°C": [200, 300, 400], "forward": {"rev-vdW-DF2_zero_point_change_to_the_top_eV": -0.07, "rev-vdW-DF2_prefactor_over_the_top_at_300_°C_per_s": "6.6e+11", "log10_rate_constant_per_s": {"rev-vdW-DF2": [8.7, 9.3, 9.7], "r²SCAN+rVV10": [9.1, 9.5, 9.9], "optB88-vdW": [7.9, 8.6, 9.0], "RPBE": [5.1, 6.3, 7.1], "range": [4.0, 3.2, 2.8], "range_without_RPBE": [1.2, 0.9, 0.9]}}, "backward": {"rev-vdW-DF2_zero_point_change_to_the_top_eV": -0.01, "rev-vdW-DF2_prefactor_over_the_top_at_300_°C_per_s": "4.3e+12", "log10_rate_constant_per_s": {"rev-vdW-DF2": [7.9, 8.7, 9.3], "r²SCAN+rVV10": [8.1, 8.9, 9.5], "optB88-vdW": [8.0, 8.8, 9.4], "RPBE": [8.0, 8.8, 9.4], "range": [0.2, 0.2, 0.2], "range_without_RPBE": [0.2, 0.2, 0.2]}}}, "in_rev-vdW-DF2": {"apart": {"Ru(C2H4)*": "Ru to 4 Ru", "Ru*": "Ru to 4 Ru", "C2H4*": "C to 2 Ru (×2)"}, "along_the_path": {"before": {"eV_against_the_top_on_the_structures_mesh": -0.11, "parting_Ru1–C5_Å": 2.1, "bonded": "Ru to 5 Ru; C to 2 Ru; H to 1 Ru"}, "top": {"eV_against_the_top_on_the_structures_mesh": 0.0, "parting_Ru1–C5_Å": 2.23, "bonded": "Ru to 5 Ru; C to 2 Ru; H to 1 Ru; C to 1 Ru"}, "after": {"eV_against_the_top_on_the_structures_mesh": -0.16, "parting_Ru1–C5_Å": 3.32, "bonded": "Ru to 4 Ru; C to 2 Ru; C to 1 Ru"}}, "at_the_top": {"bonds_to_the_slab_Å": {"Ru1–Ru(s)": [2.32, 2.35, 2.79, 2.82, 2.99], "C2–Ru(s)": [2.16, 2.42], "H3–Ru(s)": [1.99], "C5–Ru(s)": [2.5]}, "own_bonds_Å": {"C2–H3": 1.15, "C2–H4": 1.1, "Ru1–C5": 2.23, "C2–C5": 1.47, "C5–H6": 1.09, "C5–H7": 1.12}, "bader_charge_e": -0.26, "bader_charges_e": {"Ru1": 0.08, "C2": -0.22, "H3": -0.01, "H4": 0.05, "C5": -0.23, "H6": 0.04, "H7": 0.02}, "work_function_eV": {"clean": 5.2, "with_it": 4.51}, "d_band_centre_of_the_bonded_atoms_when_clean_eV": -1.38, "largest_move_of_a_slab_atom_Å": 0.17, "wavenumbers_cm-1": "173i 81 141 163 202 206 336 397 528 657 881 901 1027 1100 1162 1331 1346 2465 2738 3009 3039", "structure_Å": "Ru1 0.00 0.00 1.40; C2 3.03 -1.17 1.89; H3 2.87 -2.30 1.98; H4 4.04 -0.94 2.25; C5 1.92 -0.40 2.47; H6 2.20 0.44 3.11; H7 1.15 -1.06 2.95; Ru(s) 0.54 1.55 -0.28; Ru(s) 0.51 -1.48 -0.31; Ru(s) -2.08 -1.32 0.08; Ru(s) 2.71 0.06 0.14; Ru(s) -2.06 1.39 0.08; Ru(s) 2.81 -2.71 0.04"}}, "run_times": ["a search for a fragment's poses with the learned potential PET-MAD (63 atoms): 368 s on 16 vCPUs (AMD EPYC).", "a search for a step's saddles with the learned potential PET-MAD (63 atoms): 2,688 s on 16 vCPUs (Intel Xeon).", "rev-vdW-DF2 search for a saddle and its ends in our DFT code, with the learned potential PET-MAD choosing the steps (63 atoms): 575 s on 16 vCPUs (AMD EPYC).", "rev-vdW-DF2 relaxation of a slab in our DFT code (56 atoms): 27 s on 16 vCPUs (AMD EPYC).", "rev-vdW-DF2 single point on a slab in our DFT code, with a search for lower electronic states, 3 runs (56 to 63 atoms): 19 to 352 s each on 16 vCPUs (AMD EPYC, Intel Xeon).", "r²SCAN+rVV10 single point on a slab in our DFT code, with a search for lower electronic states, 2 runs (56 to 63 atoms): 134 to 276 s each on 16 vCPUs (AMD EPYC, Intel Xeon).", "optB88-vdW single point on a slab in our DFT code, with a search for lower electronic states, 2 runs (56 to 63 atoms): 45 to 72 s each on 16 vCPUs (AMD EPYC, Intel Xeon).", "RPBE single point on a slab in our DFT code, with a search for lower electronic states, 2 runs (56 to 63 atoms): 41 to 65 s each on 16 vCPUs (AMD EPYC, Intel Xeon).", "searches for saddles and their ends with a learned potential, and not DFT (63 atoms): 29 s on one shared H100.", "rev-vdW-DF2 force constants of an adsorbate by finite differences in our DFT code, 2 runs (63 atoms): 503 to 628 s each on 16 vCPUs (Intel Xeon)."]}